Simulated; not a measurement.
{"formula": "WMo3", "space_group": "R-3m", "property": "phonon spectrum", "method": {"name": "harmonic phonons by finite displacements in r²SCAN", "program": "The DFT code for the forces and phonopy 4.13 for the interpolation, with our own scripts for the force constants and sums", "known_error": "In our tests on crystals that r²SCAN makes metals without moments, the entropy at 298 K was typically 2% from the measured one and at worst 13% too low (13 crystals), the highest optical frequency at Γ, without any longitudinal shift, typically 4% and at worst 14% (14), and the zone's boundary wasn't tested."}, "notes": ["The force constants are from frozen waves at 6 distinct wavevectors, on a superlattice that is at least 10 Å across.", "The electrons are smeared by 0.15 eV, which weakens any anomaly that comes from the Fermi surface.", "The sums over the modes are given whether or not the crystal survives to each temperature, and leave out anharmonicity, thermal expansion and the electrons' part.", "The k-points can move a metal's low modes far: in our tests a denser mesh raised one by half in one metal, and made a large imaginary one real in another.", "An instability that the Fermi surface causes between the calculated wavevectors could be missed, as could a weak one to a uniform strain.", "The Debye temperature is that of a Debye spectrum with the same mean frequency, and can lie far from the usual one, which rests on the sound waves.", "The dispersion's lines are in the reciprocal axes of the conventional cell, and run from Γ up to the wave that doubles the primitive cell. A point with * is interpolated, which is least sure for the lowest branches, and can make a real mode imaginary.", "Wavevectors q are in the reciprocal axes of the conventional cell. After ≡ comes the shortest equivalent one.", "The values leave out spin–orbit coupling."], "values": {"has_imaginary_modes": false, "highest_frequency_cm-1": 274, "optical_frequencies_at_gamma_cm-1": [137, 137, 144, 187, 199, 199, 258, 258, 274], "frequencies_at_zone_boundary_cm-1": {"q = (0, 1/2, 1) ≡ (1/2, 1/2, 0)": [101, 111, 124, 140, 156, 180, 195, 206, 207, 212, 224, 247], "q = (0, 0, 3/2) ≡ (0, 1, 1/2)": [129, 129, 148, 166, 166, 175, 200, 200, 206, 249, 269, 269], "q = (1/2, 0, 1/2)": [145, 162, 170, 172, 195, 212, 219, 222, 233, 235, 243, 246]}, "dispersion_cm-1": {"(ζ, 0, 0)": {"ζ = 0": [0, 0, 0, 137, 137, 144, 187, 199, 199, 258, 258, 274], "ζ = 3/8*": [56, 56, 90, 141, 144, 155, 188, 192, 201, 249, 250, 264], "ζ = 3/4*": [103, 109, 141, 145, 151, 172, 177, 200, 211, 222, 233, 242], "ζ = 9/8*": [113, 124, 139, 143, 159, 160, 194, 202, 206, 220, 225, 237], "ζ = 3/2": [101, 111, 124, 140, 156, 180, 195, 206, 207, 212, 224, 247]}, "(ζ, ζ, 0)": {"ζ = 0": [0, 0, 0, 137, 137, 144, 187, 199, 199, 258, 258, 274], "ζ = 1/6*": [42, 44, 71, 138, 146, 148, 187, 196, 199, 253, 253, 268], "ζ = 1/4*": [62, 65, 103, 136, 152, 157, 184, 197, 199, 247, 247, 261], "ζ = 1/3*": [80, 85, 130, 133, 152, 171, 181, 198, 201, 237, 239, 254], "ζ = 1/2": [101, 111, 124, 140, 156, 180, 195, 206, 207, 212, 224, 247]}, "(0, 0, ζ)": {"ζ = 0": [0, 0, 0, 137, 137, 144, 187, 199, 199, 258, 258, 274], "ζ = 3/8*": [145, 145, 178, 198, 198, 212, 228, 228, 228, 229, 232, 232], "ζ = 3/4": [130, 130, 135, 156, 160, 160, 209, 211, 211, 244, 244, 248], "ζ = 9/8*": [133, 139, 139, 171, 171, 171, 200, 200, 210, 212, 228, 228], "ζ = 3/2": [129, 129, 148, 166, 166, 175, 200, 200, 206, 249, 269, 269]}}, "density_of_states": {"bin_width_cm-1": 20, "percent_of_modes": [0, 0, 0, 1, 2, 4, 8, 13, 13, 12, 18, 12, 14, 1]}, "mean_frequency_cm-1": 188, "mean_frequency_by_element_cm-1": {"W": 150, "Mo": 200}, "debye_temperature_of_the_mean_frequency_K": 360, "widest_gap_cm-1": 0, "zero_point_energy_meV_per_atom": 34.9, "vibrational_free_energy_meV_per_atom": {"50 K": 35, "100 K": 33, "200 K": 18, "298 K": -8, "600 K": -128, "1000 K": -347}, "vibrational_entropy_J_per_K_mol_atoms": {"50 K": 1.4, "100 K": 7.7, "200 K": 20.3, "298 K": 29.2, "600 K": 46.0, "1000 K": 58.6}, "isochoric_heat_capacity_J_per_K_mol_atoms": {"50 K": 4.3, "100 K": 14.1, "200 K": 21.3, "298 K": 23.2, "600 K": 24.5, "1000 K": 24.8}, "isochoric_specific_heat_at_298_K_J_per_g_K": 0.197, "mean_on_site_force_constant_N_per_m": {"W": 259, "Mo": 237}, "rms_displacement_along_one_axis_at_298_K_Å": {"W": 0.049, "Mo": 0.051}, "rms_displacement_along_one_axis_at_0_K_Å": {"W": 0.026, "Mo": 0.031}, "rms_displacement_by_axis_at_298_K_Å": {"W": {"c": 0.048, "perpendicular to c": 0.049}, "Mo": {"c": 0.051, "perpendicular to c": 0.051}}}, "structure": {"cell": {"a": 8.925, "c": 2.734}, "sites": [["W", "3a", 0, 0, 0], ["Mo", "9e", 0.5, 0, 0]], "relaxed_in": "r²SCAN", "starting_structure": "a calculated one from the Alexandria database"}, "ground_state": {"method": "r²SCAN", "program": "dft", "energy_above_hull_meV_per_atom": 4, "magnetic_order": "none"}, "notes_on_the_results": {"notes": ["The zone's boundary is listed only where a wave doubles the cell. The softest mode there has 73% of its kinetic energy on W and 27% on Mo. W moves furthest.", "The spectrum has no gap wider than 6 cm⁻¹."]}, "run_times": {"this_property": ["r²SCAN single point (4 atoms, 2,800 k-points): 15 s on 4 vCPUs (AMD EPYC).", "r²SCAN single point, 23 runs: from 18 s (4 atoms, 2,800 k-points) to 1.9 min (16 atoms, 700 k-points) on 16 vCPUs, summing to 17 min.", "phonopy, phonon spectrum and thermal properties from given force constants (4 atoms): 2 s on 4 vCPUs (Intel Xeon).", "phonopy, phonon density of states from given force constants (4 atoms): 1 s on 4 vCPUs (Intel Xeon).", "phonopy, phonon dispersion from given force constants (4 atoms): 1 s on 4 vCPUs (Intel Xeon).", "Together these used 4.5 vCPU-hours."]}}